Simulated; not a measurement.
{"formula": "LaScO3", "space_group": "Pnma", "property": "the gap's shift by zero-point motion and by warming, and its slope", "method": {"name": "the gap with temperature, starting from the crystal as relaxed in r²SCAN", "program": "VASP 6.6.1; our DFT code; the learned potential PET-MAD; the learned potential PET-OMat", "settings": {"functional": "r2SCAN"}, "run_in": "r²SCAN", "in_general": "Second-order perturbation theory (Allen, Heine and Cardona, non-adiabatic) shifts the ground state's band edges by PBEsol's or r²SCAN's harmonic phonons, corrected for long polar waves. Thermal expansion comes from a learned potential, which relaxes the crystal itself, and its effect from the ground state's method. Anharmonicity, spin–orbit coupling and excitons are omitted. PBE's zero-point shifts mostly lie within 25% of measured ones (Miglio and others, 2020), and slopes are usually too gentle. A run that names no functional takes r²SCAN where the tool allows that for the crystal, and otherwise PBEsol. In our tests on 15 crystals, r²SCAN's zero-point shifts were 40% over measured ones at the median. PBEsol's shifts are ABINIT's or Quantum ESPRESSO 7.5's, with our own pseudopotentials. r²SCAN's are VASP's, from displaced supercells. Our scripts join the sums and work out α, the expansion, supercells' force constants and, outside ABINIT, the longest waves."}, "values": {"zero-point_shift_of_the_gap_with_r²SCAN's_phonons_in_meV": null, "shift_of_the_gap_at_300_K_from_the_static_crystal's_with_r²SCAN's_phonons_in_meV": null, "change_of_the_gap_with_temperature_near_300_K_with_r²SCAN's_phonons_in_meV/K": null, "change_of_the_gap_with_temperature_near_300_K_at_a_fixed_lattice_with_r²SCAN's_phonons_in_meV/K": null, "zero-point_shift_of_the_gap_at_a_fixed_lattice_with_r²SCAN's_phonons_in_meV": null, "shift_of_the_gap_at_300_K_at_a_fixed_lattice_with_r²SCAN's_phonons_in_meV": null, "band_gap_at_300_K_with_r²SCAN's_phonons_in_eV": null, "Fröhlich_coupling_α_of_the_more_strongly_coupled_carrier_with_r²SCAN's_phonons": null}, "structure": {"cell": {"a": 5.796, "b": 8.097, "c": 5.678}, "sites": [["La", "4c", 0.0438, 0.25, 0.4891], ["Sc", "4a", 0, 0, 0], ["O", "4c", 0.4679, 0.25, 0.598], ["O", "8d", 0.2042, 0.5522, 0.7043]], "relaxed_in": "r²SCAN", "starting_structure": "a measured one from the Crystallography Open Database"}, "notes_on_the_results": {"notes": ["The gap with temperature, by the non-adiabatic theory of Allen, Heine and Cardona in VASP, with r²SCAN's electrons and harmonic phonons in the ground state's own cell: no result. Its electrons didn't reach self-consistency in r²SCAN."]}, "run_times": {"this_calculation": ["Our DFT code, r²SCAN single point, 8 runs (20 atoms): from 10 s (36 k-points) to 27 s (150 k-points) on 4 vCPUs (AMD EPYC), summing to 2.4 min.", "Our DFT code, r²SCAN DFPT permittivity and Born charges with their ground state (20 atoms, 36 k-points, further k-points of its own for the field's response): 14 s on 16 vCPUs (AMD EPYC).", "The learned potential PET-MAD, relaxation, and quasi-harmonic phonons in supercells (20-atom unit cell): 6.3 min on 4 vCPUs (AMD EPYC).", "Our DFT code, r²SCAN single point with band energies, 7 runs (20 atoms, 36 k-points, bands at 47 k-points): 8 to 12 s each on 16 vCPUs (AMD EPYC), summing to 66 s.", "The learned potential PET-OMat, relaxation, and quasi-harmonic phonons in supercells (20-atom unit cell): 4.1 min on 4 vCPUs (AMD EPYC)."]}}